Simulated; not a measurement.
{"conductor": "Nb (bcc)", "boundary": "Σ21 (541)[-111] symmetric tilt boundary", "disorientation_deg": 21.8, "series": ["The resistance of grain boundaries in Nb (bcc): symmetric tilt about [-111]", "The resistance of the Σ21 (541)[-111] symmetric tilt boundary in cubic conductors"], "method": "Landauer transmission at zero bias between two semi-infinite perfect crystals, from plane-wave PAW DFT in our DFT code, in r²SCAN, PBEsol and LAK (the meta-GGA of Lebeda, Aschebrock and Kümmel), all on one structure. The junction's potential comes from a slab of 108 atoms, with about 15 Å or more of each crystal, k-points that span 38 Å or more, a Gaussian smearing of 0.1 eV and no search for lower electronic states. Each crystal's potential comes from a bulk run of its own. The plane waves fade out smoothly around 330 eV in r²SCAN, 300 eV in PBEsol and 570 eV in LAK. The conductance per area, G, is averaged over the electrons' energies at 300 K, with the atoms at rest, and is summed over 449 inequivalent k-points in r²SCAN, which the program refined. With G₁ and G₂ the perfect crystals' ballistic conductances, the specific resistance is 1/G − (1/G₁ + 1/G₂)/2, a formula that takes the arriving electrons' directions to be randomised. 1 fΩ m² is 10⁻¹⁵ Ω m². In r²SCAN, PBEsol and LAK we left out the program's second self-consistent run, at 300 K and on refined k-points.", "structure_found_by": "The clean boundary is flat, ordered and at 0 K. 5,615 trials on interatomic potentials, ranked by the learned potential PET-MAD, proposed its forms. r²SCAN relaxed the best in a periodic bicrystal, whose boundaries are about 13 Å apart, and this is the lowest that ended soundly, or the simplest that ties with it. It was then set between two perfect crystals at r²SCAN's lattice, which were held at the offset of that bicrystal's grains, and r²SCAN relaxed the 26 Å between them again, in a slab with about 7 Å or more of each.", "tests": "On 15 ordered grain boundaries in 11 conductors, 25 Å of each crystal in the slab changed the resistance by at most 0.5%. Relaxing a region about 10 Å thicker around each of those boundaries changed its resistance by at most 2%. As a second code, SIESTA with TBtrans repeated 200 of our smaller ordered boundaries in PBEsol, on the same structures and by the same formula. Of those, 95 had a guest, and 183 were drawn at random. It gave no result on 2 more. Our DFT code's whole resistance differed from SIESTA's by a median 1.3%, and by at most 20%.", "lab_check": "This method missed its lab check. As a share of what measured polycrystals show for each boundary crossed, which is itself uncertain by up to twofold, the median resistance of clean coincidence boundaries was about 90% in Al, 20% in Cu and 20% in Ni. Against less certain measurements it was about 50% in Au and 80% in Mo. Aluminium's coherent twin resisted 9 times as much as in its one measurement, in each of two programs. Earlier studies by this method missed too, as real boundaries in bulk metals resisted more than the calculated ones.", "results": {"r²SCAN": {"specific_resistance_fOhm_m2": 0.522, "conductance_per_fOhm_m2": 0.9466, "perfect_crystal's_ballistic_conductance_per_fOhm_m2": 1.87, "percent_of_channels_reflected": 49.4, "program's_estimate_of_the_k_sum's_error_in_the_conductance_percent": 0.8}, "PBEsol": {"specific_resistance_fOhm_m2": 0.503, "conductance_per_fOhm_m2": 0.9692, "perfect_crystal's_ballistic_conductance_per_fOhm_m2": 1.89, "percent_of_channels_reflected": 48.7, "program's_estimate_of_the_k_sum's_error_in_the_conductance_percent": 0.8}, "LAK": {"specific_resistance_fOhm_m2": 0.544, "conductance_per_fOhm_m2": 0.9215, "perfect_crystal's_ballistic_conductance_per_fOhm_m2": 1.85, "percent_of_channels_reflected": 50.1, "program's_estimate_of_the_k_sum's_error_in_the_conductance_percent": 0.8}}, "range_across_methods_as_percent_of_their_mean": 7.8, "resistivity_that_one_such_boundary_across_a_line_every_10_nm_would_add_uOhm_cm": {"r²SCAN": 5.22, "PBEsol": 5.03, "LAK": 5.44}, "copper_calculated_likewise": {"boundary": "Σ5 (210)[001] symmetric tilt boundary", "specific_resistance_fOhm_m2": {"r²SCAN": 0.142, "PBEsol": 0.14, "LAK": 0.146}, "this_boundary's_over_that": {"r²SCAN": 3.7, "PBEsol": 3.6, "LAK": 3.7}}, "the_boundary": {"about": "In r²SCAN, for the clean boundary in the periodic bicrystal. A bond joins atoms within 3.99 Å. An atom is disturbed if its neighbours lie, as a root mean square, over a tenth of the shortest bond from their places in either grain. The grains are distorted even in their middles, so the bicrystal's two boundaries interact. ", "lattice_constants_A": [3.303, 3.303, 3.303], "energy_J_m2": 0.91, "excess_volume_A3_per_A2": 0.09, "repeat's_area_A2": 35.4, "the_boundary's_plane_is": "a glide plane", "disturbed_atoms_per_nm2": 28.3, "net_bonds_missing_per_nm2": 0.0, "shortest_distances_A": {"bicrystal": {"Nb–Nb": 2.55}, "bulk": {"Nb–Nb": 2.86}}}, "its_electrons": {"method": "r²SCAN", "percent_reflected_at_0.15_eV_below_the_Fermi_level_at_it_and_0.15_eV_above": [51, 49, 48], "least_and_most_Bader_charge_e": {"between_the_crystals": {"Nb": [-0.13, 0.1]}, "in_the_lower_crystal": {"Nb": -0.01}}}, "structure": {"repeat_in_the_plane_A": [[2.8609, 0.0, 0.0], [0.0, 12.3603, 0.0]], "lower_crystal": {"fills_the_heights_below_A": 0.555, "vectors_A": [[2.8609, 0.0, 0.0], [0.0, 12.3603, 0.0], [-0.9536, 2.6486, 0.5097]], "atoms_A": [["Nb", 1.192, 1.766, 6.417]]}, "atoms_between_A": [["Nb", 0.214, 9.716, 0.799], ["Nb", 2.148, 0.002, 1.329], ["Nb", 1.213, 2.65, 1.833], ["Nb", 0.268, 5.32, 2.323], ["Nb", 2.151, 7.987, 2.836], ["Nb", 1.182, 10.627, 3.379], ["Nb", 0.255, 0.888, 3.889], ["Nb", 2.2, 3.538, 4.362], ["Nb", 1.239, 6.228, 4.834], ["Nb", 0.241, 8.909, 5.404], ["Nb", 2.152, 11.553, 5.966], ["Nb", 1.233, 1.777, 6.458], ["Nb", 0.329, 4.424, 6.853], ["Nb", 2.2, 7.134, 7.335], ["Nb", 1.191, 9.835, 8.01], ["Nb", 0.264, 0.122, 8.577], ["Nb", 2.255, 2.664, 9.022], ["Nb", 1.282, 5.331, 9.279], ["Nb", 0.287, 8.04, 9.894], ["Nb", 2.084, 10.645, 10.558], ["Nb", 1.257, 1.058, 11.291], ["Nb", 0.406, 3.691, 11.491], ["Nb", 2.349, 6.335, 11.72], ["Nb", 1.064, 8.631, 12.792], ["Nb", 2.849, 11.323, 12.897], ["Nb", 1.419, 5.143, 13.791], ["Nb", 2.495, 2.451, 13.896], ["Nb", 0.918, 0.154, 14.968], ["Nb", 1.836, 9.871, 15.197], ["Nb", 2.688, 7.238, 15.397], ["Nb", 0.653, 4.464, 16.13], ["Nb", 1.717, 1.86, 16.794], ["Nb", 2.713, 11.511, 17.41], ["Nb", 0.824, 8.844, 17.667], ["Nb", 1.695, 6.302, 18.111], ["Nb", 2.621, 3.655, 18.678], ["Nb", 0.769, 0.954, 19.353], ["Nb", 1.76, 10.604, 19.836], ["Nb", 2.664, 7.957, 20.231], ["Nb", 0.721, 5.372, 20.722], ["Nb", 1.671, 2.728, 21.285], ["Nb", 2.669, 0.048, 21.854], ["Nb", 0.77, 9.718, 22.327], ["Nb", 1.686, 7.068, 22.799], ["Nb", 2.613, 4.447, 23.309], ["Nb", 0.72, 1.807, 23.852], ["Nb", 1.699, 11.5, 24.365], ["Nb", 2.644, 8.83, 24.855], ["Nb", 0.717, 6.182, 25.36], ["Nb", 1.645, 3.536, 25.89]], "upper_crystal": {"fills_the_heights_above_A": 26.133, "vectors_A": [[-2.8609, 0.0, 0.0], [0.0, -12.3603, 0.0], [0.9536, -2.6486, 0.5097]], "atoms_A": [["Nb", 1.669, 10.595, 19.761]]}}, "run_times": ["r²SCAN relaxation between two leads, in our DFT code (78 atoms): 206 s on 32 vCPUs (AMD EPYC 9755).", "r²SCAN transmission in our DFT code (108 atoms): 61 s on one H100.", "PBEsol transmission in our DFT code (108 atoms): 64 s on one H100.", "LAK transmission in our DFT code (108 atoms): 76 s on one H100."]}